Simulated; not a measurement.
{"formula": "Ru2Si", "space_group": "C2/m", "property": "relaxed structure and formation energy", "method": {"name": "r²SCAN", "program": "dft", "known_error": "On alloys and other crystals with few anions or none in our tests, it missed measured formation enthalpies by 0.05 eV per atom and volumes by 1.5% on average. Its competing phases and elements may have used one too. Put on one zero, their energies agreed within 0.13 meV per atom in nine of ten, but about one magnetic run in fifty ended in another state."}, "notes": ["A learned potential took the relaxation's first steps, and DFT finished it. No distortion of lower symmetry was looked for, except any that an order of spins or orbitals brings, so the crystal may be unstable against one.", "The hull is built from a list of measured and predicted phases of these elements, in the same method. Most of those were relaxed by a learned potential and then loosely by DFT, which in a few left the potential's cell as it was.", "In our tests the cohesive energies of 22 transition metals missed by 0.4 eV per atom on average, and a compound carries its elements' errors in proportion.", "The states at the Fermi level are averaged over about 0.1 eV.", "A label such as Ru1 counts that element's sites, in the structure's order.", "The formation energy is relative to hcp Ru and diamond Si."], "values": {"formation_energy_eV_per_atom": -0.378, "energy_above_hull_meV_per_atom": 61, "cohesive_energy_eV_per_atom": 6.13, "band_gap_eV": 0.0, "states_at_fermi_level_per_eV_per_atom": 0.61, "unenhanced_sommerfeld_coefficient_mJ_per_K2_per_mol_of_atoms": 1.45, "density_g_per_cm3": 9.85, "volume_Å3_per_atom": 12.94, "magnetic_order": "none", "dimensions_of_bonding": 3, "is_polar": false, "nearest_neighbours_Å": {"Ru–Si": 2.4}, "neighbours": {"Ru1": "4 Si (2 at 2.43 and 2 at 2.56 Å) and 9 Ru at 2.71 to 2.96 Å", "Ru2": "3 Si (1 at 2.40 and 2 at 2.49 Å) and 9 Ru at 2.69 to 2.83 Å [anticuboctahedron]", "Si": "7 Ru at 2.40 to 2.56 Å and 5 Si (2 at 2.70, 2 at 2.83 and 1 at 2.84 Å) [distorted anticuboctahedron]"}, "lowest_mixture_of_other_formulas": [{"formula": "RuSi", "space_group": "P2_13", "share_of_atoms": 0.667, "formation_energy_eV_per_atom": -0.66, "structure_is_from": "the Materials Project"}, {"formula": "Ru", "share_of_atoms": 0.333}], "energy_above_that_mixture_meV_per_atom": 61}, "measured": ["Measured on Ru2Si (Pnma): density 9.749 g/cm³ (X-ray).", "Measured on Ru2Si (orthorhombic, Pnma): density 9.75 g/cm³."], "structure": {"cell": {"a": 10.109, "b": 2.833, "c": 5.633, "beta": 105.68}, "sites": [["Ru", "4i", 0.0279, 0, 0.2722], ["Ru", "4i", 0.3087, 0, 0.3524], ["Si", "4i", 0.3549, 0, 0.9563]], "relaxed_in": "r²SCAN", "before_relaxation": {"source": "a calculated one from the Alexandria database", "space_group": "C2/m", "cell": {"a": 10.204, "b": 2.858, "c": 5.673, "beta": 105.52}, "sites": [["Ru", "4i", 0.0285, 0, 0.2728], ["Ru", "4i", 0.3087, 0, 0.3517], ["Si", "4i", 0.3546, 0, 0.9559]]}}, "notes_on_the_results": {"notes": ["Another structure of this formula, one from the Materials Project in space group Pnma, lies 22 meV per atom below the crystal. That structure has a formation energy of −0.400 eV per atom and 13.0 Å³ per atom, and is listed with 12 atoms in its primitive cell. On its own mesh of k-points, that structure's gap is zero in r²SCAN. The Materials Project or the COD lists a sample in that space group.", "No lower state came from starting with parallel or opposed spins."]}, "run_times": {"relaxation_and_ground_state": ["The learned potential PET-MAD, first guess at the structure, which DFT may not use (6 atoms): 10 s on 4 vCPUs (AMD EPYC).", "r²SCAN single point, 9 runs (6 atoms): from 9 s (480 k-points, light settings) to 26 s (480 k-points, spin-polarised, light settings) on 4 vCPUs (AMD EPYC), summing to 2.6 min.", "r²SCAN single point, 2 runs (12 atoms, 240 k-points, spin-polarised, light settings): 8 to 13 s each on 16 vCPUs (AMD EPYC).", "r²SCAN relaxation (6 atoms, 540 k-points, 6 steps): 10 s on 16 vCPUs (AMD EPYC).", "r²SCAN single point with band energies (6 atoms, 588 k-points, bands at 802 k-points): 10 s on 16 vCPUs (AMD EPYC).", "Together these used 22 vCPU-minutes."]}}